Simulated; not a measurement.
{"formula": "Sr2SnTe2S2", "space_group": "P2_1/m", "property": "large polarons", "method": {"name": "r²SCAN+rVV10, by Fröhlich's model and Feynman's solution of it, from the band masses, the Born charges and the vibrations at Γ, with the response to a field in r²SCAN", "program": "dft", "known_error": "In our tests on six simple semiconductors and halides, the electrons' coupling lay within 20% of the value that follows from measurements in five (listed by Devreese, arXiv:cond-mat/0004497) and was half of it in CuCl (whose measured phonon we took from memory), and holes, edges of d or f bands and compounds of Pb, Bi or Po weren't tested."}, "notes": ["The values leave out spin–orbit coupling.", "The remaining notes are on the crystal's structure and ground state.", "Without spin–orbit coupling, a narrow gap in r²SCAN+rVV10 of a compound of Sb, Te, Hg or Tl can be too wide as well as too narrow."], "caution": "Some of these results are doubtful; see the notes after them.", "values": {"electron_frohlich_coupling": null, "electron_polaron_binding_meV": null, "electron_polaron_mass_m_e": null, "hole_frohlich_coupling": null, "hole_polaron_binding_meV": null, "hole_polaron_mass_m_e": null, "mean_longitudinal_polar_phonon_meV": null}, "structure": {"cell": {"a": 7.359, "b": 6.994, "c": 8.563, "beta": 106.45}, "sites": [["Sr", "2e", 0.2117, 0.25, 0.0574], ["Sr", "2e", 0.1758, 0.25, 0.5411], ["Sn", "2e", 0.7519, 0.25, 0.1825], ["Te", "2e", 0.5975, 0.25, 0.4313], ["Te", "2e", 0.5726, 0.25, 0.8619], ["S", "4f", 0.012, 0.4976, 0.7614]], "relaxed_in": "r²SCAN+rVV10", "starting_structure": "a guess, made by putting other elements into a known structure and scaling its cell"}, "ground_state": {"method": "r²SCAN+rVV10", "program": "dft", "energy_above_hull_meV_per_atom": 85, "magnetic_order": "none"}, "notes_on_the_results": {"notes": ["A vibration at Γ is imaginary, at 20i cm⁻¹, so the crystal would distort. That vibration's kinetic energy is 58% Te and 29% Sr. The model can't be solved with that vibration. ε∞, which doesn't depend on the vibrations, is 6.93.", "The remaining notes are on the crystal's structure and ground state.", "The crystal's relaxation moved far from the starting structure."]}, "run_times": {"this_property": ["r²SCAN+rVV10 finite-difference Γ-point phonons with their ground state, 2 runs (14 atoms): 1.9 min (60 k-points) and 5.0 min (210 k-points) on 16 vCPUs (AMD EPYC).", "r²SCAN DFPT permittivity and Born charges with their ground state (14 atoms, 60 k-points, 252-point k-mesh for the density and further k-points of its own for the field's response): 3.2 min on 16 vCPUs (AMD EPYC).", "r²SCAN+rVV10 single point with band energies, 2 runs (14 atoms, 60 k-points, bands at 105 k-points): 13 to 20 s each on 16 vCPUs.", "Together these used 2.8 vCPU-hours."]}}